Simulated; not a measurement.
{"formula": "K2GeAs2", "space_group": "Ibam", "property": "point defect", "of": {"defect": "K vacancy"}, "method": {"name": "HSE06 supercell at one k-point, with the atoms held where r²SCAN+rVV10 left them after a search in PBEsol, and corrected for its size", "program": "VASP 6.6.1, with our DFT code for the band gap and the permittivities, and pydefect 0.10.1 for the correction", "known_error": "This sort of defect wasn't checked systematically, but donors' levels deeper than 0.1 eV were 0.3 eV from measured ones on average, and anion vacancies' 0.5 eV; it binds localised holes less deeply than our study in r²SCAN, by up to 2 eV in the widest gaps."}, "notes": ["Charges from +1 to −1 were calculated, in a supercell of 50 atoms whose images lie 12.3 Å apart. There, at one mean-value k-point, away from Γ, VASP relaxed five defect structures with PBEsol, and then, with r²SCAN+rVV10, the best at each charge that the defect held. A relaxation stops, often at its first step in the second functional, once it is predicted to gain under 4 meV more in the first or 8 meV in the second, and that gain is counted. One that runs out of steps may have up to 50 meV left. The size correction (after Kumagai and Oba) uses a static permittivity of 7.2 to 16.5 by axis.", "A shallow level's depth isn't the hybrid's own, since the model takes its mass and permittivity from the study in r²SCAN."], "caution": "The crystal's structure or ground state is in some doubt; see the notes after the results.", "values": {"host_band_gap_eV": 1.57, "stable_charges": [0, -1], "further_charges_may_be_stable": true, "transition_levels": [{"charges": "0/-1", "above_valence_band_eV": 0.15, "below_conduction_band_eV": 1.42, "kind": "shallow acceptor"}]}, "structure": {"cell": {"a": 6.957, "b": 13.291, "c": 6.528}, "sites": [["K", "8j", 0.1662, 0.3575, 0], ["Ge", "4a", 0, 0, 0.25], ["As", "8j", 0.1736, 0.1039, 0]], "relaxed_in": "r²SCAN+rVV10", "starting_structure": "a measured one from the Crystallography Open Database"}, "ground_state": {"method": "r²SCAN+rVV10", "program": "our DFT code", "energy_above_hull_meV_per_atom": 0, "magnetic_order": "none"}, "notes_on_the_results": {"notes": ["VASP then ran HSE06 on two of the defect's structures and on the perfect cell, with the atoms held. Those are the states that were stable in r²SCAN or might become so, and the hybrid hasn't tested any other charge. The valence-band top is the perfect cell's highest level, moved by r²SCAN's step from its k-point to the true top, and the gap of 1.6 eV is HSE06's by our DFT code.", "As the Fermi level rises through the gap, the defect's charge goes from 0 to −1. (0/−1) is shallow: no deeper state of its hole was found, and a hydrogen-like model with a calculated band mass of 1 free-electron masses binds it by roughly 0.15 eV. No positive state was found to be stable in the gap (but no starting structure put a second hole into the first one's distortion).", "Counting from the valence-band top, the study from r²SCAN+rVV10's energies, in the same gap, has (0/−1) at 0.27 eV. That study's energy at a charge of 0 isn't plain r²SCAN's, whose self-interaction tends to spread a carrier. The trapped hole's energy is taken from its orbital, as calculated in the same structure without that carrier.", "At a charge of −1, its 6 nearest As (at first 3.37 to 3.57 Å away) move about 0.05 Å outwards, its 2 nearest Ge (at first 3.41 Å away) move about 0.05 Å inwards, and its 2 nearest K (at first 4.00 Å away) move about 0.3 Å inwards.", "The remaining notes are on the crystal's structure and ground state.", "At its size, the gap in r²SCAN+rVV10 is typically 20 to 40% too narrow, by our tests, and can be under half the real one."]}, "run_times": {"this_property": ["Our DFT code, r²SCAN single point, 2 runs (10 atoms): 6 s (32 k-points) and 16 s (128 k-points) on 4 vCPUs (AMD EPYC).", "Our DFT code, r²SCAN single point with band energies, 3 runs (10 atoms, 32 k-points): from 12 s (bands at 17 k-points) to 22 s (bands at 61 k-points) on 4 vCPUs (AMD EPYC), summing to 46 s.", "Our DFT code, HSE06 single point with band energies (10 atoms, 48 k-points, bands at 2 k-points): 22 min on 16 vCPUs (Intel Xeon).", "Our DFT code, r²SCAN single point with band energies (10 atoms, 75 k-points, bands at 4 k-points): 14 s on 4 vCPUs (Intel Xeon).", "Our DFT code, r²SCAN DFPT Γ-point phonons, permittivity and Born charges with their ground state (10 atoms, 75 k-points, further k-points of its own for the field's response): 53 s on 16 vCPUs (Intel Xeon).", "pydefect, finite-size charge corrections, 11 runs: 2 s each on 4 vCPUs, summing to 22 s.", "Its runs, timed or not, include those on the perfect crystal, and the semilocal search for the defect's structures."]}}